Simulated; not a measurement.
{"series": "Ions by the loss of H from ZrCpHₙ, in the gas", "what_changes": "the number of H ligands, n", "about": "These values are gathered from the members' own records, and the series may have further members that aren't given here. A pair of members is compared in the methods that have both. The methods disagree on it if two put it in opposite orders, each by more than any stated margin, and it's otherwise too close to tell if one is within that margin. Signs are counted likewise. A percentage is null where the mean size is within the margin. Agreement between methods doesn't show that they're right.", "quantities": [{"quantity": "the threshold at 0 K of dissociative attachment, with the electron on what is lost, in eV", "methods_and_checks": ["A threshold is the least energy that an electron has to bring for the parts at rest, with no barrier or resonance calculated, and a negative one means that the step gives out energy. Single points in PySCF, in a triple-zeta basis with diffuse functions (quadruple zeta for CCSD(T)), on ωB97X-D3(BJ) structures, with a shared spin–orbit shift and, unless the value is vertical, zero-point energy. A member may never have been made. Each ion has the lowest form that any start reached. Other isomers weren't searched for, and may lie lower. Thresholds of attachment aren't checked against measurements."], "members": [{"member": "e⁻ + ZrCpH → ZrCp + H⁻", "note": "The doublet of ZrCp lies too close to its quartet to be sure of its spin.", "ωB97M-V": 2.49, "PBE0-D3(BJ)": 2.41, "r²SCAN-D4": 2.38, "B2GP-PLYP-D3(BJ)": 2.74, "CCSD(T)": 2.55}, {"member": "e⁻ + ZrCpH2 → ZrCpH + H⁻", "ωB97M-V": 2.27, "PBE0-D3(BJ)": 2.25, "r²SCAN-D4": 2.19, "B2GP-PLYP-D3(BJ)": 2.39, "CCSD(T)": 2.26}, {"member": "e⁻ + ZrCpH3 → ZrCpH2 + H⁻", "ωB97M-V": 2.33, "PBE0-D3(BJ)": 2.39, "r²SCAN-D4": 2.34, "B2GP-PLYP-D3(BJ)": 2.53, "CCSD(T)": 2.39}], "agreement": {"margin": 0.05, "all methods": {"on_each_member's_sign": {"agree": 3, "disagree": 0}, "on_each_pair's_order": {"agree": 2, "disagree": 0, "too_close_to_tell": 1}}, "PBE0-D3(BJ) against ωB97M-V": {"on_each_member's_sign": {"agree": 3, "disagree": 0}, "on_each_pair's_order": {"agree": 2, "disagree": 0, "too_close_to_tell": 1}, "mean_difference": -0.0133, "mean_absolute_difference_as_percent_of_the_mean_size": 2.3, "mean_absolute_difference_in_changes_between_members_as_percent_of_their_mean_size": 63.6}, "r²SCAN-D4 against ωB97M-V": {"on_each_member's_sign": {"agree": 3, "disagree": 0}, "on_each_pair's_order": {"agree": 2, "disagree": 0, "too_close_to_tell": 1}, "mean_difference": -0.06, "mean_absolute_difference_as_percent_of_the_mean_size": 2.8, "mean_absolute_difference_in_changes_between_members_as_percent_of_their_mean_size": 54.5}, "B2GP-PLYP-D3(BJ) against ωB97M-V": {"on_each_member's_sign": {"agree": 3, "disagree": 0}, "on_each_pair's_order": {"agree": 3, "disagree": 0}, "mean_difference": 0.19, "mean_absolute_difference_as_percent_of_the_mean_size": 8.0, "mean_absolute_difference_in_changes_between_members_as_percent_of_their_mean_size": 59.1}, "CCSD(T) against ωB97M-V": {"on_each_member's_sign": {"agree": 3, "disagree": 0}, "on_each_pair's_order": {"agree": 3, "disagree": 0}, "mean_difference": 0.0367, "mean_absolute_difference_as_percent_of_the_mean_size": 1.8, "mean_absolute_difference_in_changes_between_members_as_percent_of_their_mean_size": 31.8}}}, {"quantity": "the threshold at 0 K of dissociative ionisation, in eV", "methods_and_checks": ["A threshold is the least energy that an electron has to bring for the parts at rest, with no barrier or resonance calculated, and a negative one means that the step gives out energy. Single points in PySCF, in a triple-zeta basis with diffuse functions (quadruple zeta for CCSD(T)), on ωB97X-D3(BJ) structures, with a shared spin–orbit shift and, unless the value is vertical, zero-point energy. A member may never have been made. Each ion has the lowest form that any start reached. Other isomers weren't searched for, and may lie lower. The check that follows covers only the members that are marked as within it. On 16 measured thresholds of dissociative ionisation (of halomethanes, three hydrides and three carbonyls), ωB97M-V is off by a mean of 0.25 eV (2.1%), which passes the limit of 3% that was set beforehand, as do its trends."], "members": [{"member": "e⁻ + ZrCpH → ZrCp⁺ + H + 2 e⁻", "ωB97M-V": 8.6, "PBE0-D3(BJ)": 8.47, "r²SCAN-D4": 8.55, "B2GP-PLYP-D3(BJ)": 8.57, "CCSD(T)": 8.71}, {"member": "e⁻ + ZrCpH2 → ZrCpH⁺ + H + 2 e⁻", "ωB97M-V": 8.98, "PBE0-D3(BJ)": 8.79, "r²SCAN-D4": 8.88, "B2GP-PLYP-D3(BJ)": 8.89, "CCSD(T)": 9.02}, {"member": "e⁻ + ZrCpH3 → ZrCpH2⁺ + H + 2 e⁻", "ωB97M-V": 9.39, "PBE0-D3(BJ)": 9.2, "r²SCAN-D4": 9.3, "B2GP-PLYP-D3(BJ)": 9.3, "CCSD(T)": 9.42}], "agreement": {"margin": 0.05, "all methods": {"on_each_member's_sign": {"agree": 3, "disagree": 0}, "on_each_pair's_order": {"agree": 3, "disagree": 0}}, "PBE0-D3(BJ) against ωB97M-V": {"on_each_member's_sign": {"agree": 3, "disagree": 0}, "on_each_pair's_order": {"agree": 3, "disagree": 0}, "mean_difference": -0.17, "mean_absolute_difference_as_percent_of_the_mean_size": 1.9, "mean_absolute_difference_in_changes_between_members_as_percent_of_their_mean_size": 7.6}, "r²SCAN-D4 against ωB97M-V": {"on_each_member's_sign": {"agree": 3, "disagree": 0}, "on_each_pair's_order": {"agree": 3, "disagree": 0}, "mean_difference": -0.08, "mean_absolute_difference_as_percent_of_the_mean_size": 0.9, "mean_absolute_difference_in_changes_between_members_as_percent_of_their_mean_size": 6.3}, "B2GP-PLYP-D3(BJ) against ωB97M-V": {"on_each_member's_sign": {"agree": 3, "disagree": 0}, "on_each_pair's_order": {"agree": 3, "disagree": 0}, "mean_difference": -0.07, "mean_absolute_difference_as_percent_of_the_mean_size": 0.8, "mean_absolute_difference_in_changes_between_members_as_percent_of_their_mean_size": 7.6}, "CCSD(T) against ωB97M-V": {"on_each_member's_sign": {"agree": 3, "disagree": 0}, "on_each_pair's_order": {"agree": 3, "disagree": 0}, "mean_difference": 0.06, "mean_absolute_difference_as_percent_of_the_mean_size": 0.7, "mean_absolute_difference_in_changes_between_members_as_percent_of_their_mean_size": 10.1}}}, {"quantity": "the threshold at 0 K of dissociative attachment, with the electron on what remains, in eV", "methods_and_checks": ["A threshold is the least energy that an electron has to bring for the parts at rest, with no barrier or resonance calculated, and a negative one means that the step gives out energy. Single points in PySCF, in a triple-zeta basis with diffuse functions (quadruple zeta for CCSD(T)), on ωB97X-D3(BJ) structures, with a shared spin–orbit shift and, unless the value is vertical, zero-point energy. A member may never have been made. Each ion has the lowest form that any start reached. Other isomers weren't searched for, and may lie lower. Thresholds of attachment aren't checked against measurements."], "members": [{"member": "e⁻ + ZrCpH → ZrCp⁻ + H", "note": "In ωB97M-V, ZrCp⁻ is a mixture of spins (⟨S²⟩ is 2.20, against 2.00 for a pure triplet), and no energy is corrected for that.", "ωB97M-V": 2.61, "PBE0-D3(BJ)": 2.38, "r²SCAN-D4": 2.41, "B2GP-PLYP-D3(BJ)": 2.57, "CCSD(T)": 2.39}, {"member": "e⁻ + ZrCpH2 → ZrCpH⁻ + H", "note": "The methods disagree on the spin of ZrCpH⁻: the doublet is lower in ωB97M-V, by up to 0.03 eV. The relaxed ZrCpH⁻ is taken as the quartet in every method.", "ωB97M-V": 2.59, "PBE0-D3(BJ)": 2.2, "r²SCAN-D4": 2.17, "B2GP-PLYP-D3(BJ)": 2.43, "CCSD(T)": 2.43}, {"member": "e⁻ + ZrCpH3 → ZrCpH2⁻ + H", "ωB97M-V": 2.44, "PBE0-D3(BJ)": 2.25, "r²SCAN-D4": 2.25, "B2GP-PLYP-D3(BJ)": 2.44, "CCSD(T)": 2.42}], "agreement": {"margin": 0.05, "all methods": {"on_each_member's_sign": {"agree": 3, "disagree": 0}, "on_each_pair's_order": {"agree": 0, "disagree": 1, "too_close_to_tell": 2}}, "PBE0-D3(BJ) against ωB97M-V": {"on_each_member's_sign": {"agree": 3, "disagree": 0}, "on_each_pair's_order": {"agree": 1, "disagree": 0, "too_close_to_tell": 2}, "mean_difference": -0.27, "mean_absolute_difference_as_percent_of_the_mean_size": 10.6, "mean_absolute_difference_in_changes_between_members_as_percent_of_their_mean_size": 117.6}, "r²SCAN-D4 against ωB97M-V": {"on_each_member's_sign": {"agree": 3, "disagree": 0}, "on_each_pair's_order": {"agree": 1, "disagree": 1, "too_close_to_tell": 1}, "mean_difference": -0.27, "mean_absolute_difference_as_percent_of_the_mean_size": 10.6, "mean_absolute_difference_in_changes_between_members_as_percent_of_their_mean_size": 135.3}, "B2GP-PLYP-D3(BJ) against ωB97M-V": {"on_each_member's_sign": {"agree": 3, "disagree": 0}, "on_each_pair's_order": {"agree": 1, "disagree": 0, "too_close_to_tell": 2}, "mean_difference": -0.0667, "mean_absolute_difference_as_percent_of_the_mean_size": 2.6, "mean_absolute_difference_in_changes_between_members_as_percent_of_their_mean_size": 94.1}, "CCSD(T) against ωB97M-V": {"on_each_member's_sign": {"agree": 3, "disagree": 0}, "on_each_pair's_order": {"agree": 0, "disagree": 0, "too_close_to_tell": 3}, "mean_difference": -0.133, "mean_absolute_difference_as_percent_of_the_mean_size": 5.2, "mean_absolute_difference_in_changes_between_members_as_percent_of_their_mean_size": 117.6}}}]}